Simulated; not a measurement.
{"formula": "BaGa(BO3)F2", "space_group": "P6_3/m", "property": "effective masses", "method": {"name": "r²SCAN without spin–orbit coupling or phonons, as the bare bands' conductivity masses, averaged over each edge's carriers at 300 K", "program": "The DFT code and BoltzTraP2 26.3.1"}, "notes": ["A carrier's mass is the harmonic mean over directions.", "The distance to the next band is the least at one k-point, among the states within 0.1 eV of the edge.", "Values are capped at 50 mₑ. A heavier mass is only rough, and the interpolation's noise can make it far too light.", "The remaining notes are on the crystal's structure and ground state.", "The gap in r²SCAN is typically 20 to 30% too narrow, by our tests."], "caution": "Some of these results are doubtful; see the notes after them.", "structure": {"cell": {"a": 4.894, "c": 9.577}, "sites": [["Ba", "2b", 0, 0, 0], ["Ga", "2c", "1/3", "2/3", 0.25], ["B", "2d", "2/3", "1/3", 0.25], ["O", "6h", 0.3753, 0.0651, 0.25], ["F", "4f", "1/3", "2/3", 0.0457]], "relaxed_in": "r²SCAN", "starting_structure": "a measured one from the Crystallography Open Database"}, "values": {"electron_mass_mₑ": 0.51, "electron_masses_by_direction_mₑ": {"in the ab plane": 0.5, "along c": 0.51}, "electron_density_of_states_mass_mₑ": 0.5, "effective_density_of_conduction_states_at_300_K_per_cm3": 8.8e+18, "conduction_bottom_at": "Γ", "distance_to_the_next_conduction_band_eV": 1.19, "hole_mass_mₑ": 3.8, "hole_masses_by_direction_mₑ": {"in the ab plane": 2.6, "along c": "over 50"}, "hole_density_of_states_mass_mₑ": 13, "effective_density_of_valence_states_at_300_K_per_cm3": 1.1e+21, "valence_top_at": "H", "distance_to_the_next_valence_band_eV": 0.0}, "ground_state": {"method": "r²SCAN", "program": "dft", "energy_above_hull_meV_per_atom": 0, "magnetic_order": "none"}, "notes_on_the_results": {"notes": ["Holes, whose edge lies at H: 2.59 mₑ in the ab plane and 55 along c, with a harmonic mean of 3.80. Their density-of-states mass, with all bands and valleys, is 12.8 mₑ. Two bands meet at the edge."], "on_the_method": {"known_error": "We have no test on bands as narrow as its holes', whose masses depend strongly on the functional, and whose real carriers often hop as small polarons, while in our tests the electrons' masses of 12 semiconductors were 8% off HSE06's."}}, "run_times": {"this_property": ["r²SCAN single point with band energies, 3 runs (16 atoms, 75 k-points): from 7 s (bands at 1 k-point) to 17 s (bands at 27 k-points) on 4 vCPUs, summing to 39 s.", "r²SCAN single point with band energies, 3 runs (16 atoms, 75 k-points): from 5 s (bands at 169 k-points) to 9 s (bands at 320 k-points) on 16 vCPUs (AMD EPYC), summing to 22 s.", "BoltzTraP2, band interpolation and Boltzmann transport (16 atoms, 5 bands, 198 irreducible k-points): 6 s on 4 vCPUs (Intel Xeon).", "Together these used 8.9 vCPU-minutes."]}}